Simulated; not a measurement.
{"material": "amorphous Si₈₈Al₁₂ oxynitride with 74% N", "family": "silicate glasses and oxynitrides", "design": {"base": "Si", "second": "Al", "second_percent": 12, "third": null, "third_percent": 0, "fourth": null, "fourth_percent": 0, "nitrogen": 74}, "nominal_atomic_percent": {"Al": 4.97, "N": 43.37, "O": 15.24, "Si": 36.42}, "method": "One cell of this glass, which learned potentials quenched from the melt and DFT then relaxed. One cell's values scatter about the glass's. Springs kept the hot anions from pairing. So fast a quench leaves more disorder than a real glass has, and the composition may really crystallise or unmix. VASP then calculated the cells in r²SCAN+rVV10 at one k-point, without spin. A cell counts as relaxed if no force is over 0.15 eV/Å. A learned potential proposes how the ions follow a strain or a field, and directions in which it slides are pinned. That can leave one cell's modulus a fifth too high. The moduli are Voigt's averages, an upper bound. Neighbours are counted within 1.32 times the cation's usual distance to its three nearest anions, and their means are over the cations. The mean bond length averages each kind of bond's median. The formation energy is from the elements' crystals and molecules, whose runs had their own cutoff and k-meshes, with no correction. The electrons' responses are plain r²SCAN's. The spectrum is of independent electrons on a finer mesh, with the empty bands raised by HSE06's shift. Tauc's line is fitted where α is 30,000 to 200,000 per cm, and no gap is given where it ends well below the cells' lowest transitions. The index is at 633 nm, from ε∞ in a finite field, with that spectrum's dispersion.", "check_against_measurements": {"summary": "Against measurements on dense films and bulk glasses of oxides and oxynitrides, this method's mean error, and its root-mean-square error in a change, were: density 1% low and 5% (45 cases); Young's modulus 18% low and 21% (29 cases); index 1% high and 3% (34 cases); dielectric constant κ 3% low and 37% (76 cases); Tauc gap 13% low and 23% (31 cases, and 1 with no value). Over amorphous materials of all sorts, they were 1% high and 2% for 50 bond lengths, and 1% high and 13% for 53 coordination numbers. No formation energy or thermal conductivity was compared.", "properties": {"density": {"bar": "met", "least_change_taken_as_resolved": "12%"}, "Young's modulus": {"bar": "missed, with an error in a change of 21% (23% among films), against a bar of 11% and 64% for predicting no change", "least_change_taken_as_resolved": "26%"}, "refractive index": {"bar": "missed, with an error in a change of 4.1% among films, against a bar of 3.5% and 19% for predicting no change", "least_change_taken_as_resolved": "7%"}, "dielectric constant κ": {"bar": "missed, with an error in a change of 37% (45% among films), against a bar of 15% and 90% for predicting no change", "least_change_taken_as_resolved": "45%"}, "Tauc gap": {"bar": "missed, with an error in a change of 23%, against a bar of 9% and 39% for predicting no change", "least_change_taken_as_resolved": "26%"}, "mean bond length": {"bar": "missed, with an error in a change of 2.7% among films, against a bar of 2% and 22% for predicting no change", "least_change_taken_as_resolved": "4%"}, "mean coordination number": {"bar": "missed, with an error in a change of 13% (15% among films), against a bar of 10% and 69% for predicting no change", "least_change_taken_as_resolved": "17%"}}}, "atoms_in_the_cell": {"Al": 5, "N": 43, "O": 15, "Si": 36}, "density_g_per_cm3": 2.968, "youngs_modulus_gpa": 212.748, "mean_coordination": 4.024, "mean_bond_length_angstrom": 1.742, "formation_energy_ev_per_atom": -1.513, "bulk_modulus_gpa": 142.528, "shear_modulus_gpa": 85.016, "failures": [], "structure_from_the_learned_potential": {"cubic_cell_side_angstrom": 10.392, "positions_angstrom": {"Al": [[6.469, 4.735, 2.816], [6.71, 0.705, 5.363], [7.401, 6.621, 8.483], [1.58, 4.899, 5.167], [9.018, 6.191, 2.862]], "N": [[4.793, 7.939, 3.416], [0.072, 8.595, 0.938], [2.507, 3.666, 4.209], [7.27, 4.5, 4.603], [6.762, 1.57, 3.627], [8.671, 0.462, 1.784], [0.629, 0.167, 2.992], [9.075, 7.246, 4.506], [3.616, 2.458, 6.981], [4.595, 3.777, 9.917], [8.264, 10.116, 4.651], [3.341, 1.401, 0.402], [3.712, 6.689, 9.691], [2.972, 5.084, 8.083], [1.05, 6.414, 10.012], [2.748, 6.35, 4.833], [6.684, 2.191, 6.591], [0.334, 5.937, 2.145], [5.087, 4.504, 6.133], [10.194, 3.964, 0.165], [9.422, 2.572, 8.008], [9.875, 4.634, 5.449], [2.833, 9.099, 4.323], [4.58, 2.932, 2.214], [0.39, 9.258, 5.651], [2.657, 7.423, 1.887], [4.75, 5.237, 3.435], [4.485, 1.968, 4.807], [9.803, 8.91, 8.366], [8.025, 9.17, 10.078], [0.445, 0.983, 0.038], [5.534, 9.69, 5.412], [3.791, 9.193, 0.005], [2.566, 4.25, 1.439], [9.351, 2.161, 4.201], [4.493, 0.204, 2.686], [5.626, 6.823, 5.779], [7.167, 8.266, 7.518], [6.151, 5.4, 8.921], [1.424, 3.526, 6.488], [8.809, 6.586, 9.723], [2.068, 8.013, 8.01], [1.675, 2.645, 9.038]], "O": [[4.578, 8.79, 7.699], [6.976, 8.959, 2.212], [5.429, 7.184, 1.027], [6.782, 4.267, 1.14], [1.664, 1.275, 4.834], [7.781, 0.496, 7.996], [2.501, 0.1, 8.51], [10.298, 4.959, 8.117], [0.686, 2.857, 2.395], [7.141, 2.803, 9.315], [6.002, 0.386, 0.537], [7.238, 6.449, 2.645], [8.927, 4.431, 2.82], [0.077, 6.907, 6.708], [7.948, 5.805, 6.819]], "Si": [[3.68, 3.06, 0.75], [6.317, 4.029, 10.028], [5.132, 1.717, 3.241], [4.397, 0.154, 0.932], [0.517, 1.818, 3.569], [1.095, 7.153, 1.217], [0.028, 2.532, 9.576], [6.115, 7.614, 2.415], [4.521, 9.51, 4.039], [2.875, 2.436, 5.364], [8.77, 3.797, 4.287], [10.298, 10.332, 1.374], [3.109, 7.52, 3.577], [5.713, 8.397, 6.553], [0.579, 8.392, 7.231], [5.138, 2.798, 6.22], [8.288, 0.954, 3.416], [6.566, 5.349, 5.901], [4.438, 5.272, 9.073], [4.39, 5.76, 5.059], [10.241, 3.745, 7.035], [9.289, 6.223, 5.86], [7.709, 2.111, 7.962], [8.106, 9.394, 8.371], [1.444, 9.973, 4.453], [10.064, 5.439, 9.654], [3.552, 4.134, 2.925], [3.322, 9.084, 8.653], [0.812, 4.286, 1.574], [3.915, 7.616, 0.663], [2.277, 6.494, 8.818], [9.449, 8.192, 9.957], [7.362, 9.995, 1.002], [9.273, 8.88, 4.905], [2.524, 3.459, 7.803], [2.07, 1.124, 9.698]]}}, "structure_relaxed_by_dft": {"cubic_cell_side_angstrom": 10.361, "positions_angstrom": {"Al": [[6.467, 4.66, 2.858], [6.699, 0.7, 5.319], [7.383, 6.656, 8.464], [1.504, 4.733, 5.046], [8.956, 6.182, 2.847]], "N": [[4.77, 7.819, 3.438], [0.117, 8.624, 0.985], [2.165, 3.232, 4.025], [7.255, 4.496, 4.668], [6.792, 1.622, 3.616], [8.7, 0.463, 1.837], [0.814, 0.376, 3.018], [9.008, 7.23, 4.48], [3.665, 2.429, 7.025], [4.576, 3.775, 9.858], [8.269, 10.152, 4.673], [3.327, 1.378, 0.359], [3.718, 6.701, 9.616], [2.977, 5.082, 8.034], [1.066, 6.417, 9.966], [2.682, 6.144, 4.749], [6.682, 2.173, 6.549], [0.296, 5.922, 2.113], [5.076, 4.491, 6.173], [10.101, 4.018, 0.05], [9.401, 2.595, 7.937], [9.884, 4.66, 5.418], [2.781, 8.951, 4.281], [4.519, 2.845, 2.17], [0.364, 9.206, 5.628], [2.663, 7.342, 1.844], [4.668, 5.035, 3.501], [4.47, 2.028, 4.788], [9.798, 8.988, 8.392], [7.99, 9.156, 10.089], [0.433, 1.003, 0.007], [5.503, 9.662, 5.368], [3.775, 9.176, 0.003], [2.512, 4.185, 1.412], [9.465, 2.232, 4.211], [4.486, 0.167, 2.7], [5.573, 6.802, 5.821], [7.182, 8.283, 7.472], [6.148, 5.415, 8.915], [1.48, 3.455, 6.436], [8.815, 6.63, 9.648], [2.066, 8.005, 7.941], [1.677, 2.661, 9.007]], "O": [[4.59, 8.808, 7.688], [6.963, 8.928, 2.254], [5.424, 7.185, 1.012], [6.713, 4.22, 1.166], [1.844, 0.987, 5.264], [7.743, 0.539, 8.062], [2.478, 0.107, 8.453], [0.035, 4.965, 8.021], [0.435, 2.871, 2.117], [7.148, 2.843, 9.272], [6.005, 0.416, 0.596], [7.169, 6.394, 2.661], [8.785, 4.431, 2.807], [10.3, 6.975, 6.772], [7.93, 5.782, 6.838]], "Si": [[3.651, 3.03, 0.695], [6.297, 4.033, 10.003], [5.143, 1.693, 3.236], [4.388, 0.157, 0.937], [0.717, 2.101, 3.481], [1.086, 7.143, 1.203], [0.019, 2.556, 9.518], [6.093, 7.584, 2.417], [4.469, 9.409, 4.022], [2.848, 2.25, 5.468], [8.744, 3.802, 4.29], [10.344, 0.035, 1.426], [3.076, 7.402, 3.534], [5.704, 8.401, 6.539], [0.555, 8.43, 7.221], [5.138, 2.793, 6.214], [8.363, 1.03, 3.45], [6.542, 5.342, 5.945], [4.436, 5.275, 9.019], [4.362, 5.694, 5.084], [10.258, 3.73, 6.973], [9.245, 6.23, 5.846], [7.696, 2.134, 7.918], [8.09, 9.407, 8.381], [1.466, 9.961, 4.497], [10.048, 5.481, 9.53], [3.448, 3.976, 2.898], [3.309, 9.068, 8.619], [0.746, 4.314, 1.446], [3.91, 7.596, 0.636], [2.276, 6.494, 8.751], [9.451, 8.235, 9.96], [7.371, 9.984, 1.061], [9.21, 8.858, 4.922], [2.552, 3.453, 7.786], [2.045, 1.123, 9.641]]}}, "run_times": ["melt and quench on the learned potential PET-MAD-S 1.6 (with VASP's single points, to correct its pressure), 6 runs (99 atoms): 2,398 to 2,985 s each on 4 vCPUs (Intel Xeon).", "r²SCAN+rVV10 relaxation in VASP, 6 runs (99 atoms): 193 to 368 s each on 16 vCPUs (AMD EPYC, Intel Xeon).", "r²SCAN response to a field in VASP, 4 runs (99 atoms): 392 to 1,168 s each on 16 vCPUs (AMD EPYC, Intel Xeon).", "r²SCAN+rVV10 force constants in VASP, 4 runs (99 atoms): 340 to 812 s each on 16 vCPUs (AMD EPYC, Intel Xeon).", "r²SCAN+rVV10 elastic constants in VASP, 6 runs (99 atoms): 433 to 1,056 s each on 16 vCPUs (AMD EPYC, Intel Xeon).", "HSE06 levels in VASP, 4 runs (99 atoms): 129 to 146 s each on 16 vCPUs (AMD EPYC).", "r²SCAN optical spectrum in VASP, 4 runs (99 atoms): 370 to 537 s each on 16 vCPUs (AMD EPYC, Intel Xeon)."]}